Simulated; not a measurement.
{"formula": "PbO2", "space_group": "P4_2/mnm", "property": "orbital make-up of the electronic states", "method": {"name": "r²SCAN, with Löwdin's projections of the states", "program": "our DFT code", "known_error": "In our tests on 61 crystals, our DFT code and VASP agreed within 0.05 eV on a centre and 1 point on a share nine times in ten, but another choice of orbitals often changes a share by 10 to 60% of itself, and typically moves a centre by 0.1 eV, or by 0.3 for an early metal's d and 0.7 for a metal's p."}, "notes": ["Our DFT code projects the states on free atoms' orbitals, made orthogonal by Löwdin's method, and our own script averages over energy, so counts and shares are approximate.", "A shell's centre is the mean energy of the middle 80% of its filled states, over all its element's atoms, and its marks are the means around their 10% and 90% points. Its count includes its share of the bonds, so a formally empty shell has one too.", "What a shell has below the lowest energy that is counted, as in the 2s bands of N, O and F, is left out, so its count can be short.", "Energies are from the Fermi level, and states are counted down to −12 eV, or −17 for Pb 6s. A shell may have gaps between its marks, so its centre is a mean and needn't be a level. Weight in a distant band can pull a mark far out, and the centre too.", "Densities of states are of both spins, and are converged to about 5%, except beside narrow peaks and in dips. Those at the Fermi level are averaged over about 0.1 eV, so beside a steep edge they take in its tail.", "The rest of the states lies in shells that aren't named, such as most elements' outer s, or in no orbital, as between the atoms.", "These states are calculated without spin–orbit coupling, which would split Pb 6p."], "caution": "The crystal's structure or ground state is in some doubt; see the notes after the results.", "structure": {"cell": {"a": 4.987, "c": 3.403}, "sites": [["Pb", "2a", 0, 0, 0], ["O", "4f", 0.3073, 0.3073, 0]], "relaxed_in": "r²SCAN", "starting_structure": "a calculated one from the Open Quantum Materials Database"}, "values": {"filled_shells": {"Pb 6s": {"electrons_per_atom": 0.9, "centre_eV": -6.81, "lower_mark_eV": -8.5, "upper_mark_eV": -4.6}, "Pb 6p": {"electrons_per_atom": 0.9, "centre_eV": -3.05, "lower_mark_eV": -4.4, "upper_mark_eV": -1.6}, "O 2p": {"electrons_per_atom": 4.9, "centre_eV": -1.79, "lower_mark_eV": -5.1, "upper_mark_eV": -0.4}}, "states_at_the_fermi_level_per_eV_per_atom": 0.043, "mean_states_per_eV_per_atom_in_ranges_from_the_fermi_level": {"−1.5 to 0 eV": 1.17, "−0.3 to 0 eV": 0.39, "0 to 0.3 eV": 0.011, "0 to 1.5 eV": 0.019}, "shares_at_the_fermi_level_percent": {"O 2p": 94, "Pb 6s": 3, "the rest": 2}, "states_at_the_fermi_level_per_eV_per_atom_of_its_element": {"Pb 6s": 0.004, "Pb 6p": 0.001, "O 2p": 0.06}}, "ground_state": {"method": "r²SCAN", "program": "our DFT code", "energy_above_hull_meV_per_atom": 0, "magnetic_order": "none"}, "notes_on_the_results": {"notes": ["Within 1.5 eV of the Fermi level the density of states, per eV and atom and averaged over about 0.1 eV, is highest (2.56) at −0.60 eV. It stays above half of that from −0.88 to −0.38 eV. Within 1.5 eV of the Fermi level it is lowest (0.010) at +0.20 eV.", "The remaining notes are on the crystal's structure and ground state.", "The crystal's relaxation began in space group Pnnm with 6 atoms in the primitive cell, and ended within 0.03 Å of the higher symmetry of space group P4_2/mnm.", "The ground state's bands, in r²SCAN, touch or overlap only slightly, and that functional can close a real gap."]}, "run_times": {"this_property": ["Our DFT code, r²SCAN single point with density of states (6 atoms, 490 k-points, 3,211-point k-mesh for the density of states): 10 s on 16 vCPUs (AMD EPYC)."]}}